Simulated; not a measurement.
{"formula": "Fe5Co", "space_group": "C2/m", "property": "magnetocrystalline anisotropy and orbital moments", "method": {"name": "r²SCAN with spin–orbit coupling, in the projected form, by second variation, summed by tetrahedra, without the spins' canting", "program": "dft", "known_error": "On 20 ferromagnetic metals in our tests, given their measured structures and orders, it had the measured easy direction for 16 and the anisotropy constant within a factor of two for 10, but another order can reverse its sign. r²SCAN has no unique form for spins that can tilt. On 60 random magnets with small cells, in the DFT code but with smearing, older PAW data and coarser k-meshes, the spin–orbit part in its multicollinear form, which we trust less, differed from the projected form's by a median of 21%, and had the other sign for 6."}, "notes": ["The anisotropy field is 2K/M, the magnetic hardness is √(K/μ₀M²), and the bound on the energy product is for a coercivity as large as that field.", "The anisotropy is for 0 K, and includes the dipolar energy. We haven't tested the orbital moments against measurements.", "An element's sites are numbered as they come in the structure.", "The remaining notes are on the crystal's structure and ground state.", "r²SCAN puts the magnetic metals Cr, Fe and Co too low in energy beside many of their compounds, so one that has been made can seem unstable, most of all where that element is among its competing phases.", "r²SCAN can give a metal moments that are too large, or that the real one lacks, and can choose the wrong order."], "values": {"anisotropy_constant_MJ_per_m3": 0.12, "anisotropy_energy_meV_per_magnetic_atom": 0.0088, "easy_axis": "b", "hard_axis": "[1 0 0.16]", "direction_is_clear_of_the_k_point_error": true, "anisotropy_field_T": 0.12, "magnetic_hardness_parameter": 0.16, "bound_on_the_energy_product_kJ_per_m3": 233, "spin_magnetisation_T": 2.52, "orbital_moments_μB": {"spins along b": {"Fe1": 0.049, "Fe2": 0.048, "Fe3": 0.048, "Co": 0.068}, "spins along [0.14 0 1]": {"Fe1": 0.048, "Fe2": 0.048, "Fe3": 0.049, "Co": 0.067}}}, "structure": {"cell": {"a": 9.03, "b": 2.843, "c": 5.699, "beta": 108.68}, "sites": [["Fe", "2a", 0, 0, 0], ["Fe", "4i", 0.3366, 0, 0.6653], ["Fe", "4i", 0.3347, 0, 0.1704], ["Co", "2c", 0, 0, 0.5]], "relaxed_in": "r²SCAN", "starting_structure": "a calculated one from the Alexandria database"}, "ground_state": {"method": "r²SCAN", "program": "dft", "energy_above_hull_meV_per_atom": 1, "magnetic_order": "ferromagnetic"}, "notes_on_the_results": {"notes": ["Spin–orbit coupling is added to the collinear state by second variation. In r²SCAN the spin moments within atomic spheres are Fe1 2.70, Fe2 2.81, Fe3 2.85, Co 1.90 μB. The magnetic atoms are taken to be those of Fe1, Fe2, Fe3 and Co.", "The easiest direction is b. Spins along [0.14 0 1] cost 0.0088 meV per magnetic atom more, and along [1 0 0.16], the hardest, 0.0155. The barrier between the first two is K = 0.123 MJ/m³, to within about 0.021 from the k-points and how they are summed.", "In meV per magnetic atom, the energy along [0.14 0 1] less that along b is made of +0.0089 from spin–orbit coupling in second variation with smearing, −0.0003 from removing the smearing and +0.0003 from the dipolar fields between the atoms (without a sample's shape). Half the change in each element's spin–orbit energy is Fe +0.0013, Co +0.0077. That splits what two elements cause together equally between them, and would add up to the first part if second order were exact.", "Orbital moments are means over a site's atoms, projected on orthogonalised (Löwdin) atomic orbitals, in second variation, and positive where parallel to the atom's spin.", "The dipolar part is summed over the spin density of the run without spin–orbit coupling. It leaves out each atom's field on itself, taking an atom to be all the points that lie nearest to it. With touching spheres as the atoms, it would be +0.0002 meV per magnetic atom, in place of +0.0003.", "In its projected form, r²SCAN sees the spin density only along the direction that is being tested, so a tilt of the spins away from that direction has no exchange field. Symmetry lets the spins cant when they lie along some of these directions. The projected form leaves out the energy of that canting, which can exceed the whole anisotropy, and reverse its sign.", "The finest k-mesh has 4,800 points. The directions' energies are summed on it by tetrahedra, which have no smearing but converge more slowly with the k-mesh. The density, the spin and orbital moments and the elements' shares have a Gaussian smearing of 0.1 eV. The PAW data and the cutoff, of 561 eV, are the defaults of the DFT code."]}, "run_times": {"this_property": ["r²SCAN single point (6 atoms, 600 k-points, spin-polarised): 36 s on 4 vCPUs (Intel Xeon).", "NumPy and SciPy, dipolar sum over the spin density: 4 s on 4 vCPUs (Intel Xeon).", "r²SCAN single point with force-theorem magnetic anisotropy, continued from the converged state (6 atoms, 600 k-points, 4,800-point k-mesh for the non-self-consistent bands, spin-polarised): 6.7 min on 4 vCPUs (Intel Xeon).", "Together these used 30 vCPU-minutes."]}}